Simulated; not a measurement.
{"formula": "C6H18B3Cl6N3Si3", "space_group": "R3c", "property": "effective masses", "method": {"name": "r²SCAN+rVV10 without spin–orbit coupling or phonons, as the bare bands' conductivity masses, averaged over each edge's carriers at 300 K", "program": "The DFT code and BoltzTraP2 26.3.1"}, "notes": ["A carrier's mass is the harmonic mean over directions.", "The distance to the next band is the least at one k-point, among the states within 0.1 eV of the edge.", "A density-of-states mass gives the effective density of states at 300 K, and can lie under the conductivity mass where a band isn't parabolic.", "Values are capped at 50 mₑ. A heavier mass is only rough, and the interpolation's noise can make it far too light.", "Coordinates of k are in the reciprocal axes of the conventional cell.", "The remaining notes are on the crystal's structure and ground state.", "In a crystal of molecules, the gap in r²SCAN+rVV10 was typically 35 to 45% narrower than by G₀W₀ in our tests."], "caution": "Some of these results are doubtful; see the notes after them.", "structure": {"cell": {"a": 16.765, "c": 12.107}, "sites": [["N", "18b", 0.005, 0.0862, 0], ["H", "18b", 0.0085, 0.1481, -0.0023], ["H", "18b", 0.0494, 0.234, 0.5294], ["H", "18b", 0.0604, 0.5415, 0.9653], ["H", "18b", 0.0782, 0.2511, 0.179], ["H", "18b", 0.0792, 0.1591, 0.7488], ["H", "18b", 0.1659, 0.4272, 0.2011], ["Si", "18b", 0.1263, 0.4442, 0.0142], ["B", "18b", 0.0893, 0.0052, 0.4993], ["C", "18b", 0.0821, 0.2249, 0.2601], ["C", "18b", 0.1582, 0.4807, 0.1588], ["Cl", "18b", 0.0201, 0.3636, 0.6741], ["Cl", "18b", 0.1981, 0.4281, 0.4436]], "relaxed_in": "r²SCAN+rVV10", "starting_structure": "a measured one from the Crystallography Open Database"}, "values": {"electron_mass_mₑ": 1.8, "electron_masses_by_direction_mₑ": {"in the ab plane": 1.9, "along c": 1.6}, "electron_density_of_states_mass_mₑ": 1.4, "effective_density_of_conduction_states_at_300_K_per_cm3": 4.3e+19, "conduction_bottom_at": "Γ", "distance_to_the_next_conduction_band_eV": 0.0, "hole_mass_mₑ": 24, "hole_masses_by_direction_mₑ": {"in the ab plane": "over 50", "along c": 11}, "hole_density_of_states_mass_mₑ": 16, "effective_density_of_valence_states_at_300_K_per_cm3": 1.6e+21, "valence_top_at": "zone-boundary point k = (0.5, 0.5, 0)", "distance_to_the_next_valence_band_eV": 0.0}, "ground_state": {"method": "r²SCAN+rVV10", "program": "dft", "energy_above_hull_meV_per_atom": 49, "magnetic_order": "none"}, "notes_on_the_results": {"notes": ["Holes, whose edge lies at the zone-boundary point k = (0.5, 0.5, 0): 65 mₑ in the ab plane and 10.7 along c, with a harmonic mean of 24.2. Their density-of-states mass, with all bands and valleys, is 16.1 mₑ. At the edge's own wavevector, the next band lies 0.02 eV lower. Among the states within 0.1 eV of the edge, that vertical distance falls to zero.", "The remaining notes are on the crystal's structure and ground state.", "Its volume ends 8% smaller than in the measured structure from which it began. The calculation leaves out thermal and zero-point expansion."], "on_the_method": {"known_error": "We have no test on crystals of molecules or on bands as narrow as its holes', whose masses depend strongly on the functional, and whose real carriers often hop as small polarons."}}, "run_times": {"this_property": ["r²SCAN+rVV10 single point with band energies, 6 runs (78 atoms, 3×3×3 k-mesh): from 25 s (bands at 13 k-points) to 3.5 min (bands at 320 k-points) on 16 vCPUs, summing to 9.8 min.", "BoltzTraP2, band interpolation and Boltzmann transport (78 atoms, 10 bands, 184 irreducible k-points): 4 s on 4 vCPUs (Intel Xeon).", "Together these used 2.6 vCPU-hours."]}}